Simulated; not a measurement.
{"formula": "HfTiCu2", "space_group": "Pmmn", "property": "plasma frequency and Fermi velocity", "method": {"name": "r²SCAN", "program": "The DFT code and BoltzTraP2 26.3.1", "known_error": "In our tests on 28 metals, its plasma frequencies missed the measured ones by 13% in the median and were mostly too high, most of all in the magnets Fe and FeSn, at 1.7 and 2.6 times the measured."}, "notes": ["BoltzTraP2 interpolated the bands from 280 irreducible k-points. The sums over the Fermi surface are at 300 K, without spin–orbit coupling. The plasma frequency is Drude's, unscreened. All electrons are taken to have one mean free path λ, which isn't calculated. Correlations that make electrons heavier are left out.", "These are the figures of the magnetic order that is given, and can change much with that order.", "The remaining notes are on the crystal's structure and ground state.", "r²SCAN can give a metal moments that are too large, or that the real one lacks, and can choose the wrong order."], "values": {"plasma_frequency_eV": 3.41, "rms_fermi_velocity_1e5_m_per_s": 3.61, "resistivity_times_mean_free_path_1e-16_ohm_m2": 17.3, "lowest_plasma_frequency_eV": 3.07, "highest_plasma_frequency_eV": 3.87, "resistivity_times_mean_free_path_along_best_axis_1e-16_ohm_m2": 15.4, "resistivity_times_mean_free_path_along_worst_axis_1e-16_ohm_m2": 19.4, "spin_polarisation_of_current_percent": -12}, "structure": {"origin_choice": 2, "cell": {"a": 4.413, "b": 6.008, "c": 4.681}, "sites": [["Hf", "2a", 0.25, 0.25, 0.2099], ["Ti", "2b", 0.25, 0.75, 0.2247], ["Cu", "4e", 0.25, 0.0044, 0.6859]], "relaxed_in": "r²SCAN", "starting_structure": "a calculated one from the Alexandria database"}, "ground_state": {"method": "r²SCAN", "program": "dft", "energy_above_hull_meV_per_atom": 55, "magnetic_order": "ferromagnetic"}, "notes_on_the_results": {"notes": ["The plasma frequency is 3.87 eV along b, 3.26 along a and 3.07 along c, with a root mean square of 3.41.", "The resistivity times λ is 15.4 × 10⁻¹⁶ Ω m² along b, 17.5 along a and 19.4 along c, with a harmonic mean of 17.3.", "The mean plasma frequency is 2.26 eV for the majority spin and 2.56 eV for the minority spin, which add in squares. In these sums the two spins have 0.32 and 0.21 states per eV and atom, with root-mean-square velocities of 3.09 and 4.26 × 10⁵ m/s. With one relaxation time, the current's spin polarisation is 12%, in favour of the minority spin."]}, "run_times": {"this_property": ["r²SCAN single point with band energies, 3 runs (8 atoms, 672 k-points, spin-polarised): from 13 s (bands at 280 k-points) to 43 s (bands at 320 k-points) on 16 vCPUs, summing to 80 s.", "BoltzTraP2, band interpolation and Boltzmann transport, 2 runs (8 atoms, 17 bands): 6 s (112 irreducible k-points) and 7 s (280 irreducible k-points) on 4 vCPUs (AMD EPYC).", "Together these used 22 vCPU-minutes."]}}